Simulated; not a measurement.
{"film": "NiSi2", "face": "NiSi₂(111)", "precursor": "Ni(dmap)2", "co_reactants": ["SiH2I2"], "abbreviations": {"Hdmap": "1-dimethylamino-2-propanol, C5H13NO", "dmap": "1-dimethylamino-2-propoxide, C5H12NO"}, "about": "A calculated cycle of thermal atomic layer deposition (ALD), in growth on one face of the film itself, so it says nothing of nucleation on another material. Its values are calculated, and use a measurement only where they say so. The precursor and the process may never have been tried, and volatility wasn't calculated. * marks an adsorbed species, (g) a gas and (s) a solid. Formulas show which atoms are joined, and no multiple bonds.", "caveat": "In rev-vdW-DF2's tests of this slab with Cl, CO and an adatom, a finer k-mesh than the energies' moved an energy of adsorption by up to 0.02 eV (2.5%), a wider cell (where the site was the same) by 0.009 eV (1.1%), and more held layers by 0.01 eV (1.2%), where the percentages are of those energies' mean size.", "series": ["Thermal ALD on NiSi₂(111) with SiH2I2, in which the metal's precursor changes", "Thermal ALD on NiSi₂(111) from Ni(dmap)2, in which the co-reactant changes", "Thermal ALD from Ni(dmap)2 and SiH2I2, in which the film or its face changes"], "conditions": "Ni(dmap)2 at 10 Pa for 2 s, then SiH2I2 at 100 Pa for 10 s, each followed by 5 s in vacuum.", "method": {"slab": "The slab was cut from the crystal at rev-vdW-DF2's lattice (a = 5.437 Å), and is 10.9 Å thick, with its lowest 50% of atoms held and Si outermost. In rev-vdW-DF2 it had the lowest surface energy of 18 endings of 9 low-index faces that aren't polar, each in its smallest cell, at chemical potentials midway between those of the film's equilibria with its two neighbouring solids.", "dft": "Plane-wave PAW DFT in our DFT code. Each adsorbed fragment and each step was calculated alone on a slab about 11 to 14 Å wide. Learned potentials proposed poses and paths, and rev-vdW-DF2 gave the structures and the adsorbates' harmonic vibrations. r²SCAN+rVV10, optB88-vdW and RPBE are single points on those. optB88-vdW is close kin to rev-vdW-DF2, so their agreement shows little. RPBE has no dispersion, and can leave a molecule unbound on those structures, which acts as a false barrier to its landing, so its kinetics means little for bulky precursors.", "network": "The steps were listed by rule: the loss of each ligand, the scissions of small fragments, chosen transfers of H and of ligands, and the ways to volatile products. A step outside that list may be faster. A metal complex or silane that any of our cycles doses is taken only in the pose in which it lands, even where a step makes it on the face. Some have a form that is lower by 0.2 to about 2 eV, so such a step can be far too slow. A larger ligand breaks down only by the one or two routes that a rough search with the learned potential PET-MAD found easiest, and takes H in one order. That choice matters: for one Ru precursor, adding other cycles' carbon fragments cut the growth 7 to 600 times, and the precursor's own deposition thousands of times.", "rates": "Harmonic transition-state theory, on the adsorbates' own modes less a saddle's lowest, with those under 50 cm⁻¹ raised to that, and ideal gases with their full entropy. There's no tunnelling, and equivalent paths count once. Diffusion and a molecule's landing in its adsorbed state are assumed to have no barrier. An atom joins or leaves a solid, with no barrier, as a bare adatom. On a flat face a lone one usually lies well above the solid, so the last ligand may leave more easily at a real step or island. A metal atom can also do so with one of the face's O, as at a kink, and in a further run with one halogen. Either can give etching, which may or may not be real. Where DFT's layers of a compound film's own elements, or of Al or Zn, gather into islands, atoms also pass straight between those and the solids, which can speed etching as well as growth, though a step's values are a lone adatom's. Other atoms first have to leave theirs.", "simulation": "Our own mean-field rate equations, with 15 sites a nm² and nothing fitted to measurements, ran from the clean face for up to 100 cycles. Residues can go on building up for thousands, so even a growth that isn't marked as still changing may later fall, or stop. By-products never return, one with a metal, Si or B but no C or H leaves no faster than its vapour pressure in that functional allows (where it isn't also a reactant, and the calculated solids and 100 Pa of O2 can make it up; RPBE's is often many powers of ten above the others', and can give false etching), and the face keeps its structure. In a cycle, residues stay on top and block the face, and a solid that their chemical potentials favour is only noted. The precursor was also run by itself, on the steps that all its cycles on this face share, and once more with its metal's carbides, nitrides, oxides and phosphides free to grow and one atomic layer of the film within reach. Any carbon of its own can also become graphite, with no barrier, in a third such run, and in no other. In those three its own O, and its N except on a nitride, are crowded as its other fragments are. No other solid has a surface of its own, so the model can miss the growth of an oxide that ends a real window. The cycles ended sooner only where they repeated exactly, or were very slow to integrate. Any others are marked as still changing if their deposit varied by over 5% plus 0.005 atoms a nm² in the last 30, unless they swing. A swing's mean can depend on the time steps. The metal and each calculated compound of the film's two elements can grow, with no barrier to nucleation or to mixing, though a bare metal atom reaches a compound only through its pure solid, and one atomic layer of the earlier film can react in each cycle, or in the whole of a reactant's run by itself. Many windows rest on that depth. Si or B that nothing takes up stays adsorbed, so its dose limits itself by assumption. Bare foreign adatoms that are under 1e-20 a site name no solid, unless the face also holds islands of them, or bare carbon chains.", "crowding": "A fragment's binding weakens as in DFT's layers of it, or of one with the same two or more atoms other than H, and steeply beyond the densest, which a small cell can make too sharp for a large ligand. Any other, and NH3, is raised by the layer's spreading pressure times its van der Waals footprint, and if it's volatile by at most its binding. Any attraction in DFT's layers is left out, unless single atoms gather into islands. A gas with a calculated vapour pressure counts as volatile above 1e-4 Pa, a sharp switch that can itself start or stop the growth. Only this cycle's own layers lend their curves, so another cycle on this face may crowd the same fragment differently. A molecule that may lie on top of the layer takes almost no room, so one that evaporates slowly can pile up past a layer. A metal complex's saddle is raised as its reactants are, and any other by the mean of its two sides. There are no hydrogen bonds between unlike species, so NH3 and H2O are hindered too much. In 5678 of our rev-vdW-DF2 calculations of a fragment or a saddle in a layer of another, made after this rule was chosen, the mean rise was 0.52 eV, and 0.80 eV by this rule, whose mean error was 0.50 eV (77% of the rises' mean size). 40% of those layers were of O, CO, Cl or F, and 75% on pure metals. A full layer can jam, since a step's products need their whole size in it, which can give a false lack of growth. Growth can be very sensitive to those sizes: making one residue 7% smaller cut one cycle's a hundredfold, and giving fragments that differ only in H their own sizes, in place of one, moved some onsets by over 200 K, in several functionals alike. The model also assumes that H crowds only H, that bare metal atoms crowd only each other, that a co-reactant's own O, N, halogen, Si, B, Al or Zn species crowd only each other (but for O beside a halide or oxide precursor), and that all the rest crowd each other. In DFT's layers those groups do crowd each other. The assumption stands in for a real layer's defects and for reactions on top of it, so the groups' amounts can add up to more than a real face holds. One further run has a single group. Where a layer was calculated in two cells, and its lone fragment binds more strongly in the wider one than in the narrower, that gain is left out, as is any smaller repulsion."}, "checks_against_measurements": ["This model missed our pass mark against published processes (70% of each outcome right, and temperatures within 50 K, better than guessing their median and 75% in order). So did an earlier version, whose cases guided its changes. It ran at its own doses, on flat faces, and is fitted to no case, but wasn't built blind to any. Growth counted, self-limited or not, at any temperature that the paper tried, unless one foreign solid stayed favoured. The figures are rev-vdW-DF2's. Its new cases are too few for a pass. Of 6 processes that grew the metal, it grew it in 3, but all of those are just old cases with one more dose. In 6 that grew an oxide or a nitride, it grew no metal, but nothing else either. For 7 precursors, its temperatures of decomposition were a mean 219 K from the published ones (42% of the absolute temperature; +162 K with its sign), or 120 K (23%; +40 K) if their carbon can become graphite, against 85 K for guessing their median. Many of the published ones are only upper bounds, and one is disputed. On the old cases, which are no test of the changes, it grew the metal in 19 of the 24 that did (RPBE in 4, and rev-vdW-DF2 in 2 if every adsorbate crowds every other), and wrongly in 3 of the 11 that didn't. It was off by 78 K (16%; +58 K) in 18 lowest reported temperatures of growth, against 47 K for guessing, and by 267 K (50%; +255 K) in 8 of decomposition, or 126 K (24%; +37 K) with graphite, against 86 K. Temperatures outside 50 to 650 °C count as those ends, and without graphite 9 of the 15 precursors didn't decompose below 650 °C. Most of the processes that grew the metal burn the ligands of Ru, Rh or Ir, and none confirms the model's growth from a chloride, or of a silicide or an aluminide.", "Against the tabulated enthalpies of 26 whole reactions of 12 precursors (halides, carbonyls and RuO₄), for each molecule of precursor, the mean absolute error was 1.57 eV (47% of the mean size) in rev-vdW-DF2, 1.59 (47%) in r²SCAN+rVV10, 1.94 (57%) in optB88-vdW and 1.76 (52%) in RPBE. Every one was too far uphill in every method, so the methods' spread doesn't show this error. VASP repeated three of them in all but RPBE, and was a further 0.05 to 0.36 eV uphill (2% to 13% of the error). In rev-vdW-DF2, 93 differences between them of over 0.3 eV (5.1 on average) were 15% off, and 95% had the right sign. So rev-vdW-DF2 missed our pass mark (0.5 eV and 15%). For 3 that burn two precursors' ligands, the mean absolute error was 5.53 eV (8.9% of the mean size) in rev-vdW-DF2, 4.46 (7.1%) in r²SCAN+rVV10, 5.67 (9.1%) in optB88-vdW and 4.88 (7.8%) in RPBE. So rev-vdW-DF2 missed our pass mark (the same).", "Against 15 barriers of small molecules on Ru, Rh, Ir and NiAl, derived from measurements (three are those of functionals that match molecular beams, one of them RPBE), the mean absolute error was 0.41 eV (46% of the mean size) in rev-vdW-DF2, 0.50 (55%) in r²SCAN+rVV10, 0.35 (39%) in optB88-vdW and 0.16 (18%) in RPBE. On average rev-vdW-DF2 put the 7 from the gas 0.56 eV (77%) too low, the 5 splittings on the surface 0.29 eV (31%) too low and the 3 recombinations 0.28 eV (22%) too high. In rev-vdW-DF2, 29 differences between them of over 0.2 eV (0.87 on average) were 58% off, and 86% had the right sign. So rev-vdW-DF2 missed our pass mark (0.2 eV and 25%, with differences under 50% off and 85% right in sign). RPBE met it. Trends between faces are barely tested. No measured case had a halogen, a precursor or a large ligand, or was on Mo or a silicide.", "Against 9 binding energies of H, O and small molecules on Ru, Rh and Ir, derived from measurements, the mean absolute error was 0.33 eV (29% of the mean size) in rev-vdW-DF2, 0.49 (43%) in r²SCAN+rVV10, 0.33 (29%) in optB88-vdW and 0.29 (25%) in RPBE. In rev-vdW-DF2, all of them were too strong. RPBE's error is mostly that of NH₃ and two alkanes, which it binds too weakly or not at all. In rev-vdW-DF2, 7 differences between them of over 0.2 eV (0.61 on average) were 25% off, and 100% had the right sign. So rev-vdW-DF2 missed our pass mark (0.2 eV and 25%, with differences under 50% off and 85% right in sign). Trends between faces are barely tested. No measured case had a halogen, a precursor or a large ligand, or was on Mo or a compound."], "this_network": {"fragments": 99, "steps": {"with a saddle": 141, "with no saddle on their lowest proposed path": 10, "with an estimated top": 5, "dropped, since a fragment of theirs falls apart by itself": 2}, "layers": 22}, "how_steps_are_given": "Each functional's list is the reaction energy and the barrier (electronic, in eV), and log10 of the rate constant per second at 200, 300 and 400 °C. All are for the bare face, and count from reactants that lie apart, so crowding changes them. A rate is the constant times each reactant's coverage, and a landing's is for one site at its dose's pressure. The bonds and the prefactor are rev-vdW-DF2's, and the prefactor goes with the electronic barrier at 300 °C. The lists of fastest steps rank only scissions, chosen transfers and desorption, and not additions or most other reverse steps, which may be faster.", "cycle": {"simulation": "rev-vdW-DF2's at 400 °C", "outcome": "no growth of NiSi2, with solid SiO2 favoured", "route": "A closed route for one unit of film, which doesn't run at any useful rate. It's pieced together from the commonest steps in any of that simulation's cycles, with a preference for taking up a co-reactant and for ordinary by-products.", "net": {"reaction": "Ni(dmap)2(g) + 3 SiH2I2(g) → NiSi2(s) + CH3N(CH3)CH2C(CH3)O(g) + CH3CHCH2(g) + CH3NCH2(g) + SiI2(g) + H2(g) + H2O(g) + 4 HI(g)", "electronic energy, and free energy at 200, 300 and 400 °C with each gas at 1 bar, in eV": {"rev-vdW-DF2": [4.02, -1.08, -2.03, -2.98], "r²SCAN+rVV10": [4.91, -0.2, -1.15, -2.1], "optB88-vdW": [4.49, -0.62, -1.57, -2.52], "RPBE": [2.84, -2.27, -3.21, -4.17]}, "agreement": "The functionals agree on the sign at 300 °C, where they differ by up to 2.06 eV, or 104% of its mean size.", "by_other_methods": {"about": "Enthalpy at 298 K, partly from measurement. The gases and the solid's free atoms are in each method, in Gaussians, with rev-vdW-DF2's vibrations. The atoms condense by their elements' measured enthalpies of sublimation (CRC Handbook, 2000), and a compound forms from its elements in rev-vdW-DF2. It has no spin–orbit coupling, whose lowering of a heavy atom would put deposition further downhill. No rate or simulation uses it. Against the tabulated enthalpies of 12 reductions of gaseous halides and oxides by H₂, the mean absolute error was 0.46 eV (20% of the mean size) in ωB97M-V, 0.55 (23%) in ωB97M(2) and 0.35 (15%) in CCSD(T). So ωB97M-V missed our pass mark (0.5 eV and 15%). On the 26 reactions by which the slabs' methods were checked, the mean absolute error was 0.72 eV (21% of the mean size) in ωB97M-V, 0.85 (25%) in ωB97M(2) and 0.32 (9.4%) in CCSD(T). On the 3 that burn ligands, the mean absolute error was 1.68 eV (2.7% of the mean size) in ωB97M-V, 1.68 (2.7%) in ωB97M(2) and 0.32 (2.1%) in CCSD(T) (on the 1 that gave a value). No scored case had Rh or Ir. The double hybrid ωB97M(2) can break down on Ni and Co complexes: it gives 4.0 eV for Ni(CO)4 → Ni + 4 CO, over twice CCSD(T)'s 1.9. No scored case had Co.", "enthalpy_at_25_°C_eV": {"CCSD(T)": 4.21, "ωB97M-V": 3.73, "ωB97M(2)": 4.76}}}, "doses": [{"dose": "Ni(dmap)2", "sum": "Ni(dmap)2(g) + 2 Si* → NiSi2(s) + CH3N(CH3)CH2C(CH3)O(g) + CH3CHCH2(g) + CH3NCH2(g) + H2(g) + O*", "steps": [{"step": "Ni(dmap)2(g) → Ni(dmap)2*", "rev-vdW-DF2": [-1.5, 0.0, 3.7, 3.7, 3.6], "r²SCAN+rVV10": [-1.72, 0.0, 3.7, 3.7, 3.6], "optB88-vdW": [-1.69, 0.0, 3.7, 3.7, 3.6], "RPBE": [0.05, 0.05, -3.4, -3.0, -2.7]}, {"step": "Ni(dmap)2* → Ni(CH3N(CH3)CH2C(CH3)O)(dmap)* + H*", "note": "Its top isn't a converged saddle, but is held where a learned potential's was.", "rev-vdW-DF2": [0.63, 9.0, 9.9, 10.6], "r²SCAN+rVV10": [-1.64, 0.41, 11.4, 11.9, 12.3], "optB88-vdW": [-1.55, 0.57, 9.7, 10.5, 11.0], "RPBE": [-0.99, 0.69, 8.4, 9.4, 10.1], "log10_prefactor": 15.5}, {"step": "Ni(CH3N(CH3)CH2C(CH3)O)(dmap)* → Ni(dmap)* + CH3N(CH3)CH2C(CH3)O*", "rev-vdW-DF2": [-1.32, 9.0, 9.7, 10.2], "r²SCAN+rVV10": [-1.32, 0.45, 8.2, 9.0, 9.6], "optB88-vdW": [-1.23, 0.39, 8.9, 9.6, 10.1], "RPBE": [-1.33, 0.4, 8.7, 9.5, 10.0], "bonds_at_the_saddle": "Ni–O 2.02 Å", "log10_prefactor": 13.0}, {"step": "Ni(dmap)* → Ni* + dmap*", "note": "Its lowest proposed path had no saddle. Any further barrier is the height of a pose on that path over the lowest one.", "rev-vdW-DF2": [0.15, 0.58, 8.5, 9.6, 10.4], "r²SCAN+rVV10": [0.15, 0.64, 7.9, 9.1, 10.0], "optB88-vdW": [0.18, 0.56, 8.7, 9.8, 10.6], "RPBE": [0.2, 0.3, 10.8, 11.3, 11.6], "log10_prefactor": 14.7}, {"step": "dmap* → CH3N(CH3)CHCH(CH3)O* + H*", "rev-vdW-DF2": [0.61, 1.4, 1.0, 3.3, 5.0], "r²SCAN+rVV10": [0.58, 1.5, 0.0, 2.5, 4.3], "optB88-vdW": [0.56, 1.38, 1.2, 3.6, 5.2], "RPBE": [0.48, 1.07, 4.5, 6.3, 7.5], "bonds_at_the_saddle": "C–H 2.03 Å", "log10_prefactor": 15.7}, {"step": "CH3N(CH3)CHCH(CH3)O* → CH3N(CH2)CHCH(CH3)O* + H*", "note": "Its lowest proposed path had no saddle. Any further barrier is the height of a pose on that path over the lowest one.", "rev-vdW-DF2": [-0.25, 0.82, 5.1, 6.5, 7.5], "r²SCAN+rVV10": [-0.42, 0.79, 5.4, 6.8, 7.8], "optB88-vdW": [-0.24, 0.83, 4.9, 6.4, 7.5], "RPBE": [-0.11, 0.89, 4.4, 6.0, 7.1], "log10_prefactor": 13.7}, {"step": "CH3N(CH2)CHCH(CH3)O* → CH3CH(O)CHN(CH2)CH2* + H*", "rev-vdW-DF2": [-0.01, 0.86, 4.3, 5.7, 6.7], "r²SCAN+rVV10": [-0.05, 0.83, 4.6, 5.9, 6.8], "optB88-vdW": [-0.05, 0.85, 4.4, 5.8, 6.7], "RPBE": [0.04, 0.94, 3.5, 5.0, 6.1], "bonds_at_the_saddle": "C–H 1.86 Å", "log10_prefactor": 13.2}, {"step": "CH3CH(O)CHN(CH2)CH2* → CH3CHCHN(CH2)CH2* + O*", "rev-vdW-DF2": [0.14, 1.05, 2.9, 4.8, 6.2], "r²SCAN+rVV10": [0.13, 1.07, 2.7, 4.7, 6.0], "optB88-vdW": [0.09, 1.04, 3.0, 4.9, 6.2], "RPBE": [0.03, 1.2, 1.3, 3.5, 5.0], "bonds_at_the_saddle": "C–O 2.02 Å", "log10_prefactor": 14.1}, {"step": "CH3N(CH3)CH2C(CH3)O* → CH3N(CH3)CH2C(CH3)O(g)", "rev-vdW-DF2": [1.9, 1.9, 1.4, 4.7, 7.0], "r²SCAN+rVV10": [2.09, 2.09, -0.7, 3.0, 5.6], "optB88-vdW": [2.01, 2.01, 0.3, 3.8, 6.2], "RPBE": [0.32, 0.32, 13.0, 13.1, 13.1], "log10_prefactor": 21.4}, {"step": "CH3CHCHN(CH2)CH2* → CH2CHCHN(CH2)CH2* + H*", "rev-vdW-DF2": [0.62, 1.22, 1.5, 3.6, 5.0], "r²SCAN+rVV10": [0.58, 1.3, 0.7, 2.9, 4.4], "optB88-vdW": [0.56, 1.2, 1.8, 3.7, 5.1], "RPBE": [0.68, 1.16, 2.2, 4.1, 5.4], "bonds_at_the_saddle": "C–H 1.65 Å", "log10_prefactor": 14.3}, {"step": "CH2CHCHN(CH2)CH2* → CH2NCH2* + CH2CHCH*", "rev-vdW-DF2": [0.0, 1.41, -0.2, 2.2, 4.0], "r²SCAN+rVV10": [-0.12, 1.51, -1.4, 1.3, 3.1], "optB88-vdW": [-0.03, 1.39, 0.0, 2.4, 4.1], "RPBE": [-0.05, 1.33, 0.6, 2.9, 4.5], "bonds_at_the_saddle": "C–N 2.02 Å", "log10_prefactor": 14.6}, {"step": "CH2NCH2* + H* → CH3NCH2*", "rev-vdW-DF2": [-0.17, 0.61, 7.0, 8.1, 8.9], "r²SCAN+rVV10": [0.0, 0.78, 5.1, 6.5, 7.5], "optB88-vdW": [-0.22, 0.59, 7.2, 8.2, 9.0], "RPBE": [-0.42, 0.47, 8.4, 9.3, 9.9], "bonds_at_the_saddle": "C–H 1.77 Å", "log10_prefactor": 13.4}, {"step": "CH2CHCH* + H* → CH3CHCH*", "rev-vdW-DF2": [-0.1, 0.98, 2.8, 4.6, 5.9], "r²SCAN+rVV10": [0.04, 1.16, 0.9, 3.0, 4.5], "optB88-vdW": [-0.08, 1.03, 2.3, 4.2, 5.5], "RPBE": [-0.33, 1.03, 2.3, 4.2, 5.5], "bonds_at_the_saddle": "C–H 1.74 Å", "log10_prefactor": 13.2}, {"step": "CH3CHCH* + H* → CH3CHCH2*", "rev-vdW-DF2": [-0.3, 1.04, 1.2, 3.0, 4.3], "r²SCAN+rVV10": [-0.2, 1.16, -0.1, 1.9, 3.4], "optB88-vdW": [-0.26, 1.16, -0.1, 1.9, 3.4], "RPBE": [-0.08, 1.38, -2.4, 0.0, 1.7], "bonds_at_the_saddle": "C–H 1.70 Å", "log10_prefactor": 12.2}, {"step": "CH3CHCH2* → CH3CHCH2(g)", "rev-vdW-DF2": [1.07, 1.07, 7.2, 9.0, 10.3], "r²SCAN+rVV10": [1.23, 1.23, 5.4, 7.6, 9.1], "optB88-vdW": [1.1, 1.1, 6.8, 8.7, 10.1], "RPBE": [0.33, 0.33, 13.0, 13.1, 13.1], "log10_prefactor": 18.4}, {"step": "CH3NCH2* → CH3NCH2(g)", "rev-vdW-DF2": [1.36, 1.36, 3.8, 6.1, 7.8], "r²SCAN+rVV10": [1.5, 1.5, 2.3, 4.9, 6.7], "optB88-vdW": [1.41, 1.41, 3.2, 5.7, 7.4], "RPBE": [0.59, 0.59, 11.9, 12.9, 13.1], "log10_prefactor": 18.1}, {"step": "2 H* → H2*", "rev-vdW-DF2": [0.52, 1.32, 0.0, 2.3, 3.9], "r²SCAN+rVV10": [0.79, 1.58, -2.8, 0.0, 1.9], "optB88-vdW": [0.54, 1.36, -0.5, 1.9, 3.5], "RPBE": [0.45, 1.36, -0.5, 1.9, 3.5], "bonds_at_the_saddle": "H–H 1.08 Å", "log10_prefactor": 13.9}, {"step": "H2* → H2(g)", "rev-vdW-DF2": [0.05, 0.05, 11.3, 11.2, 11.1], "r²SCAN+rVV10": [0.04, 0.04, 11.4, 11.3, 11.2], "optB88-vdW": [0.06, 0.06, 11.1, 11.1, 11.0], "RPBE": [-0.02, 0.0, 12.0, 11.8, 11.6], "log10_prefactor": 11.6}, {"step": "Ni* → Ni(s)", "reaction_energy_eV": {"rev-vdW-DF2": 0.28, "r²SCAN+rVV10": 0.28, "optB88-vdW": 0.23, "RPBE": 0.4}}, {"step": "Ni(s) + Si* → NiSi(s)", "reaction_energy_eV": {"rev-vdW-DF2": -1.08, "r²SCAN+rVV10": -1.17, "optB88-vdW": -0.95, "RPBE": -0.95}}, {"step": "NiSi(s) + Si* → NiSi2(s)", "reaction_energy_eV": {"rev-vdW-DF2": -0.1, "r²SCAN+rVV10": -0.3, "optB88-vdW": 0.01, "RPBE": -0.04}}]}, {"dose": "SiH2I2", "sum": "3 SiH2I2(g) + O* → SiI2(g) + H2O(g) + 4 HI(g) + 2 Si*", "steps": [{"step": "SiH2I2(g) → SiH2I2*", "times": "3", "rev-vdW-DF2": [-0.54, 0.0, 4.7, 4.6, 4.6], "r²SCAN+rVV10": [-0.54, 0.0, 4.7, 4.6, 4.6], "optB88-vdW": [-0.65, 0.0, 4.7, 4.6, 4.6], "RPBE": [0.25, 0.25, -2.5, -1.7, -1.2]}, {"step": "SiH2I2* → SiH2I* + I*", "times": "3", "rev-vdW-DF2": [-1.08, 0.24, 10.2, 10.7, 10.9], "r²SCAN+rVV10": [-1.23, 0.31, 9.5, 10.0, 10.4], "optB88-vdW": [-1.07, 0.26, 10.0, 10.4, 10.8], "RPBE": [-0.99, 0.41, 8.4, 9.1, 9.6], "bonds_at_the_saddle": "I–Si 2.54 Å", "log10_prefactor": 12.8}, {"step": "SiH2I* → SiH2* + I*", "times": "3", "note": "Its lowest proposed path had no saddle. Any further barrier is the height of a pose on that path over the lowest one.", "rev-vdW-DF2": [-0.14, 0.41, 8.0, 8.7, 9.2], "r²SCAN+rVV10": [-0.19, 0.52, 6.8, 7.7, 8.4], "optB88-vdW": [-0.07, 0.48, 7.3, 8.1, 8.7], "RPBE": [-0.06, 0.58, 6.1, 7.2, 7.9], "log10_prefactor": 12.3}, {"step": "SiH2* → SiH* + H*", "times": "3", "rev-vdW-DF2": [-0.1, 0.39, 9.5, 10.1, 10.5], "r²SCAN+rVV10": [-0.14, 0.42, 9.1, 9.8, 10.3], "optB88-vdW": [-0.12, 0.42, 9.2, 9.9, 10.3], "RPBE": [-0.13, 9.7, 10.3, 10.7], "bonds_at_the_saddle": "Si–H 1.98 Å", "log10_prefactor": 13.5}, {"step": "SiH* → Si* + H*", "times": "2", "note": "Its lowest proposed path only rose, with no saddle, so the barrier is a lower bound for that path.", "rev-vdW-DF2": [-0.28, 0.14, 11.8, 12.0, 12.2], "r²SCAN+rVV10": [-0.3, 0.19, 11.3, 11.6, 11.8], "optB88-vdW": [-0.32, 0.14, 11.8, 12.0, 12.2], "RPBE": [-0.33, 0.14, 11.8, 12.0, 12.1], "log10_prefactor": 13.2}, {"step": "SiH* + I* → SiHI*", "note": "Its lowest proposed path had no saddle. Any further barrier is the height of a pose on that path over the lowest one.", "rev-vdW-DF2": [0.34, 0.34, 9.1, 9.8, 10.4], "r²SCAN+rVV10": [0.36, 0.36, 8.9, 9.7, 10.2], "optB88-vdW": [8.8, 9.6, 10.2], "RPBE": [0.31, 0.31, 9.4, 10.1, 10.6], "log10_prefactor": 12.8}, {"step": "SiHI* → SiI* + H*", "rev-vdW-DF2": [-0.21, 0.3, 10.4, 10.9, 11.2], "r²SCAN+rVV10": [-0.22, 0.33, 10.2, 10.7, 11.0], "optB88-vdW": [-0.23, 0.33, 10.2, 10.7, 11.0], "RPBE": [-0.18, 0.23, 11.2, 11.5, 11.8], "bonds_at_the_saddle": "Si–H 1.90 Å", "log10_prefactor": 13.6}, {"step": "H* + O* → OH*", "rev-vdW-DF2": [-0.78, 0.72, 5.7, 6.9, 7.8], "r²SCAN+rVV10": [-0.86, 0.81, 4.8, 6.1, 7.1], "optB88-vdW": [-0.68, 0.81, 4.7, 6.1, 7.1], "RPBE": [-0.75, 0.88, 4.0, 5.5, 6.6], "bonds_at_the_saddle": "O–H 1.48 Å", "log10_prefactor": 13.3}, {"step": "SiI* + I* → SiI2(g)", "note": "No minimum was found for SiI2*, whose pieces stand for it.", "rev-vdW-DF2": [2.41, 2.41, -7.6, -3.4, -0.4], "r²SCAN+rVV10": [2.72, 2.72, -10.9, -6.1, -2.7], "optB88-vdW": [2.41, 2.41, -7.7, -3.4, -0.4], "RPBE": [1.4, 4.1, 6.0], "log10_prefactor": 17.8}, {"step": "H* + I* → HI*", "times": "5", "rev-vdW-DF2": [1.39, -2.2, 0.5, 2.5], "r²SCAN+rVV10": [1.64, 1.84, -5.2, -1.9, 0.4], "optB88-vdW": [1.43, 1.64, -3.0, -0.1, 1.9], "RPBE": [1.32, 1.58, -2.4, 0.4, 2.3], "bonds_at_the_saddle": "I–H 1.82 Å", "log10_prefactor": 14.3}, {"step": "HI* + OH* → H2O* + I*", "note": "Its lowest proposed path had no saddle. Any further barrier is the height of a pose on that path over the lowest one.", "rev-vdW-DF2": [-0.23, 0.0, 12.8, 12.8, 12.8], "r²SCAN+rVV10": [-0.29, 0.0, 12.9, 12.8, 12.8], "optB88-vdW": [-0.17, 0.0, 12.7, 12.7, 12.7], "RPBE": [-0.18, 0.0, 12.4, 12.4, 12.5], "log10_prefactor": 12.8}, {"step": "H2O* → H2O(g)", "rev-vdW-DF2": [0.26, 0.26, 12.7, 13.0, 13.1], "r²SCAN+rVV10": [0.35, 0.35, 11.8, 12.2, 12.5], "optB88-vdW": [0.25, 0.25, 12.9, 13.1, 13.1], "RPBE": [-0.05, 0.0, 13.0, 13.1, 13.1], "log10_prefactor": 15.3}, {"step": "HI* → HI(g)", "times": "4", "rev-vdW-DF2": [0.28, 0.28, 12.0, 12.3, 12.6], "r²SCAN+rVV10": [0.27, 0.27, 12.1, 12.4, 12.7], "optB88-vdW": [0.32, 0.32, 11.5, 12.0, 12.3], "RPBE": [-0.07, 0.0, 13.0, 13.1, 13.1], "log10_prefactor": 14.8}]}]}, "competing_reactions": {"fastest_steps_of_each_reactant_and_ligand": {"Ni(dmap)2*": [{"step": "Ni(dmap)2* → Ni(CH3N(CH3)CH2C(CH3)O)(dmap)* + H*", "values": "as above"}, {"step": "Ni(dmap)2* → Ni(dmap)* + dmap*", "rev-vdW-DF2": [-3.48, 0.68, 6.1, 7.3, 8.2], "r²SCAN+rVV10": [-3.6, 0.48, 8.3, 9.1, 9.7], "optB88-vdW": [-3.34, 0.61, 6.8, 7.9, 8.7], "RPBE": [-3.08, 0.76, 5.3, 6.6, 7.6], "bonds_at_the_saddle": "Ni–N 2.08 Å", "log10_prefactor": 13.3}, {"step": "Ni(dmap)2* → Ni(dmap)2(g)", "rev-vdW-DF2": [1.5, 1.5, 3.5, 6.0, 7.8], "r²SCAN+rVV10": [1.72, 1.72, 1.2, 4.1, 6.2], "optB88-vdW": [1.69, 1.69, 1.5, 4.4, 6.4], "RPBE": [-0.05, 0.0, 13.0, 13.1, 13.1], "log10_prefactor": 19.3}], "SiH2I2*": [{"step": "SiH2I2* → SiH2I2(g)", "rev-vdW-DF2": [0.54, 0.54, 11.7, 12.5, 13.0], "r²SCAN+rVV10": [0.54, 0.54, 11.6, 12.5, 13.0], "optB88-vdW": [0.65, 0.65, 10.5, 11.5, 12.2], "RPBE": [-0.25, 0.0, 13.0, 13.1, 13.1], "log10_prefactor": 17.2}, {"step": "SiH2I2* → SiH2I* + I*", "values": "as above"}, {"step": "SiH2I2* → SiHI2* + H*", "rev-vdW-DF2": [-0.88, 7.0, 8.0, 8.8], "r²SCAN+rVV10": [-1.07, 0.77, 5.9, 7.1, 8.0], "optB88-vdW": [-0.87, 0.71, 6.5, 7.7, 8.5], "RPBE": [-0.78, 0.76, 6.1, 7.3, 8.2], "bonds_at_the_saddle": "Si–H 1.99 Å", "log10_prefactor": 13.9}], "dmap*": [{"step": "dmap* → CH3N(CH3)CHCH(CH3)O* + H*", "values": "as above"}, {"step": "dmap* → CH3N(CH3)CH2C(CH3)O* + H*", "rev-vdW-DF2": [0.61, 1.6, -1.9, 0.8, 2.7], "r²SCAN+rVV10": [0.63, 1.58, -1.7, 0.9, 2.8], "optB88-vdW": [0.57, 1.58, -1.8, 0.9, 2.8], "RPBE": [0.76, 1.6, -1.9, 0.8, 2.7], "bonds_at_the_saddle": "C–H 2.25 Å", "log10_prefactor": 14.8}]}, "the_precursor_alone": {"about": "One dose and purge of the precursor on the clean face at 400 °C, in rev-vdW-DF2's simulation.", "gases_given_off_less_taken_up_per_nm2": {"H2(g)": 11, "CH3NCH2(g)": 10, "Ni(dmap)2(g)": -10, "CH3N(CH3)CH2C(CH3)O(g)": 10, "CH3CHCH2(g)": 9.8, "C2H2(g)": 0.2, "C2H4(g)": 0.029}, "left_on_each_nm2": {"O*": 10, "CH2CHCH*": 0.27}, "one_of_its_routes": "1/3 NiSi2(s) + Ni(dmap)2(g) → 2/3 Ni2Si(s) + CH3N(CH3)CH2C(CH3)O(g) + CH3CHCH2(g) + CH3NCH2(g) + H2(g) + O*", "steps": [{"step": "Ni(dmap)2(g) → Ni(dmap)2*", "values": "as above"}, {"step": "Ni(dmap)2* → Ni(CH3N(CH3)CH2C(CH3)O)(dmap)* + H*", "values": "as above"}, {"step": "Ni(CH3N(CH3)CH2C(CH3)O)(dmap)* → Ni(dmap)* + CH3N(CH3)CH2C(CH3)O*", "values": "as above"}, {"step": "Ni(dmap)* → Ni* + dmap*", "values": "as above"}, {"step": "dmap* → CH3N(CH3)CHCH(CH3)O* + H*", "values": "as above"}, {"step": "CH3N(CH3)CHCH(CH3)O* → CH3N(CH2)CHCH(CH3)O* + H*", "values": "as above"}, {"step": "CH3N(CH2)CHCH(CH3)O* → CH3CH(O)CHN(CH2)CH2* + H*", "values": "as above"}, {"step": "CH3CH(O)CHN(CH2)CH2* → CH3CHCHN(CH2)CH2* + O*", "values": "as above"}, {"step": "CH3N(CH3)CH2C(CH3)O* → CH3N(CH3)CH2C(CH3)O(g)", "values": "as above"}, {"step": "CH3CHCHN(CH2)CH2* → CH2CHCHN(CH2)CH2* + H*", "values": "as above"}, {"step": "CH2CHCHN(CH2)CH2* → CH2NCH2* + CH2CHCH*", "values": "as above"}, {"step": "CH2NCH2* + H* → CH3NCH2*", "values": "as above"}, {"step": "CH2CHCH* + H* → CH3CHCH*", "values": "as above"}, {"step": "CH3CHCH* + H* → CH3CHCH2*", "values": "as above"}, {"step": "CH3CHCH2* → CH3CHCH2(g)", "values": "as above"}, {"step": "CH3NCH2* → CH3NCH2(g)", "values": "as above"}, {"step": "2 H* → H2*", "values": "as above"}, {"step": "H2* → H2(g)", "values": "as above"}, {"step": "Ni* → Ni(s)", "values": "as above"}, {"step": "2/3 NiSi2(s) → 1/3 Ni2Si(s) + Si*", "times": "2", "reaction_energy_eV": {"rev-vdW-DF2": 0.22, "r²SCAN+rVV10": 0.38, "optB88-vdW": 0.13, "RPBE": 0.14}}, {"step": "1/2 Ni(s) + Si* → 1/2 NiSi2(s)", "times": "2", "reaction_energy_eV": {"rev-vdW-DF2": -0.59, "r²SCAN+rVV10": -0.73, "optB88-vdW": -0.47, "RPBE": -0.49}}]}, "by_thermodynamics": {"about": "Each reactant's most favourable overall reaction by itself or with the film, whatever its rate, among the calculated solids and this network's gases, by rev-vdW-DF2's free energy at 300 °C.", "Ni(dmap)2": {"reaction": "27/2 NiSi2(s) + Ni(dmap)2(g) → 1/2 Si3N4(s) + 29/2 NiSi(s) + SiO2(s) + 10 SiC(s) + 12 H2(g)", "electronic energy, and free energy at 200, 300 and 400 °C with each gas at 1 bar, in eV": {"rev-vdW-DF2": [-12.47, -20.58, -21.72, -22.88], "r²SCAN+rVV10": [-12.01, -20.13, -21.27, -22.43], "optB88-vdW": [-14.07, -22.19, -23.32, -24.49], "RPBE": [-8.52, -16.64, -17.78, -18.94]}, "agreement": "The functionals agree on the sign at 300 °C, where they differ by up to 5.54 eV, or 26% of its mean size."}, "SiH2I2": {"reaction": "SiH2I2(g) → 1/2 Si(s) + 1/2 SiI4(g) + H2(g)", "electronic energy, and free energy at 200, 300 and 400 °C with each gas at 1 bar, in eV": {"rev-vdW-DF2": [-0.11, -0.29, -0.32, -0.35], "r²SCAN+rVV10": [-0.06, -0.24, -0.27, -0.3], "optB88-vdW": [-0.1, -0.27, -0.3, -0.34], "RPBE": [0.06, -0.11, -0.14, -0.17]}, "agreement": "The functionals agree on the sign at 300 °C, where they differ by up to 0.18 eV, or 70% of its mean size."}}, "decomposition_in_the_gas": {"method": "Single points in Gaussian bases in our DFT code, on PBE0-D3(BJ) structures, for the single steps that a search with the learned potential OrbMol-v2 found likeliest. Saddles have transition-state theory's rates, and bonds that break without one a ceiling, from rejoining at every collision. The rates are for 10 Pa of the vapour in 100 Pa of N2, and are forward ones alone, so less is lost where the products rejoin. Surfaces, chains and routes of several steps aren't counted, and can be far faster. Against 5 measured rates of silanes' and aluminium alkyls' eliminations at high pressure, the rates were off by a mean factor of 18.1 in ωB97M-V, 19.8 in PBE0-D3(BJ) and 86.0 in r²SCAN-D4. As free-energy barriers, in ωB97M-V, 8 differences between them of over 0.2 eV (0.68 on average) were 29% off, and 100% had the right sign. So ωB97M-V missed our pass mark (tenfold, with differences under 50% off and 85% right in sign). No transition metal's rate was checked, nor the slowing at low pressure. These rates aren't in the simulation.", "Ni(dmap)2": {"fastest_at_400_°C": "Ni(dmap)2 → NiH(dmap) + CH3N(CH3)CH2C(CH3)O", "doubts": ["Some of these results are doubtful; see the notes after them."], "log10 of the calculated channels' forward rate per second at 200, 300 and 400 °C": {"ωB97M-V": [-4.7, -1.4, 0.9], "PBE0-D3(BJ)": [-3.3, -0.3, 1.9], "r²SCAN-D4": [-3.3, 0.2, 2.5], "ωB97M(2)": [-8.7, -3.2, 0.1], "CCSD(T)": [-6.8, -1.6, 0.8]}, "notes_on_the_results": {"doubts": ["The total lacks Ni(dmap)2 → Ni(dmap)(CH3) + CH3N(CH3)CH2CHO, which has no rate but may be faster.", "The fastest channel, Ni(dmap)2 → NiH(dmap) + CH3N(CH3)CH2C(CH3)O, needs a change of spin, so its real rate may be lower by many powers of ten.", "ωB97M-V's energy of Ni(dmap)2 → NiH(dmap) + CH3N(CH3)CH2C(CH3)O is 44 kJ/mol below CCSD(T)'s 293 (both electronic), so the main value is unsure.", "The energy of Ni(dmap)2 → NiH(dmap) + CH3N(CH3)CH2C(CH3)O by ωB97M(2) lies 49 kJ/mol outside the other functionals' 243 to 262 (all electronic). Either side may be wrong."]}}, "SiH2I2": {"fastest_at_400_°C": "SiH2I2 → SiHI + HI", "log10 of the calculated channels' forward rate per second at 200, 300 and 400 °C": {"ωB97M-V": [-13.2, -8.7, -5.7], "PBE0-D3(BJ)": [-14.2, -9.5, -6.2], "r²SCAN-D4": [-14.1, -9.3, -6.1], "ωB97M(2)": [-13.8, -9.3, -6.1], "CCSD(T)": [-13.5, -9.0, -5.8]}}}}, "simulated_growth": {"about": "Simulated every 25 °C. Growth is the metal's atoms a nm² in the last cycle, and counts from 0.15. It's unlimited, as in chemical vapour deposition, if it's over 30 or if a dose of the precursor by itself still deposits over a quarter as much after 200 to 1,900 s of it, on the shared steps, which lack any traps or routes that this cycle's add. That deposit may then still be changing, by tenfold or more. What one reactant deposits otherwise is named at about that share, and etching is a net loss of the metal. Such rates assume an endless supply of gas. Self-limited growth needn't be saturated, since the cycle may clear the residues that stop a reactant by itself. A window is where growth is self-limited, the metal's share of the deposit is within 9 at.% of the film's, the precursor doesn't go on depositing with its residues, and no foreign solid is named. One is named only if it's favoured at the end of every dose (in unlimited growth, of the precursor's), among the elements and the incomplete set of compounds, nearly all binary, that were calculated. The face also has to hold over one atom a nm² of each of its foreign elements, even if only in whole ligands, so a solid may be favoured within a window too. Of several, the one that gains most for each of its atoms is named, though another may be more stable. All four functionals put every checked deposition from a halide, a carbonyl or RuO4 too far uphill, by about half of its enthalpy's mean size, so a lack of growth, or etching, may be false even where they agree.", "doubt": "Any metal from the precursor by itself grows at this compound face's rates, though it would soon cover the face, so such growth may be false. The precursor's carbon has no sink in the model's main runs, so any that stays shuts the face, and limits the growth by assumption. A lack of deposition by the precursor alone, or a window's upper end, is therefore no sign that it's stable. In the other limit, if its carbon can also become graphite with no barrier, which may be too easy, the precursor alone still stops up to 650 °C in rev-vdW-DF2. Other residues, or fragments that don't reach bare C, can still shut the face, so that is no sign of stability either. Near or below the simulated amounts of O*, DFT's layers rebuild the face or react, so their saturation is unsure, and a real face may go on reacting.", "rev-vdW-DF2": {"outcomes": {"50 to 575 °C": "no growth of NiSi2, with solid SiO2 favoured", "600 to 650 °C": "unlimited growth, with solid SiO2 favoured"}, "°C": [100, 150, 200, 250, 300, 350, 400], "Ni in a cycle": [0, 0, 0.0083, 0, 0, 0, 0], "Si in a cycle": [0.0077, 0.0069, 0.017, 0, 0, 0, 0], "Ni from the precursor alone, with no sink for its carbon": [0, 0, 0, 0.021, 0, 0, 0.005], "Ni from the precursor alone, if its residues can form solids, and its carbon graphite, with no barrier": [0, 0, 0, 0.021, 0, 0, 0], "still_changing_in_the_last_cycle": "125, 175 and 225 to 250 °C", "earlier_cycles_that_did_grow_where_the_last_doesn't,_if_ten_or_more": {"250 °C": 28, "275 °C": 14, "300 °C": 12}, "C left in broken ligands by its first dose": [6.4, 12, 17, 12, 6.0, 2.5, 0.86], "at_400_°C_where_the_cycles_give_no_growth": {"left_on_each_nm2": {"Si*": 16, "O*": 11}, "most_limiting_step": "OH* + H* → H2O*, in the dose and purge of SiH2I2. Its barrier on the bare face is 1.65 eV. Made ten times faster both ways, it raises the growth a few cycles later from 0.00047 to 0.0014, the most of 34 tried that pile up no residue. Over the last 20 of 200 more cycles the mean growth is 0.0036 with that haste, and 0.00046 without."}}, "r²SCAN+rVV10": {"outcomes": {"50 to 625 °C": "no growth of NiSi2, with solid SiO2 favoured", "650 °C": "unlimited growth, with solid SiO2 favoured"}, "°C": [100, 150, 200, 250, 300, 350, 400], "Ni in a cycle": [0, 0, 0, 0.012, 0, 0, 0], "Si in a cycle": [0, 0.0057, 0.019, 0.01, 0.06, 0, 0], "Ni from the precursor alone, with no sink for its carbon": [0, 0, 0, 0, 0.024, 0, 0], "Ni from the precursor alone, if its residues can form solids, and its carbon graphite, with no barrier": [0, 0, 0, 0, 0.024, 0, 0], "still_changing_in_the_last_cycle": "175, 225 and 275 to 325 °C", "earlier_cycles_that_did_grow_where_the_last_doesn't,_if_ten_or_more": {"300 °C": 22, "325 °C": 13, "350 °C": 12}, "C left in broken ligands by its first dose": [8.9, 10, 20, 19, 16, 5.8, 2.7], "at_400_°C_where_the_cycles_give_no_growth": {"left_on_each_nm2": {"Si*": 16, "O*": 11}, "most_limiting_step": "The face is still slowly filling with O, of which the doses remove less than they bring."}}, "optB88-vdW": {"outcomes": {"50 to 550 °C": "no growth of NiSi2, with solid SiO2 favoured", "575 to 650 °C": "unlimited growth, with solid SiO2 favoured"}, "°C": [100, 150, 200, 250, 300, 350, 400], "Ni in a cycle": [0.02, 0, 0.0082, 0.011, 0.0056, 0, 0], "Si in a cycle": [0.017, 0.0075, 0.016, 0.021, 0.011, 0, 0], "Ni from the precursor alone, with no sink for its carbon": [0, 0, 0, 0.027, 0.013, 0.014, 0.019], "Ni from the precursor alone, if its residues can form solids, and its carbon graphite, with no barrier": [0, 0, 0, 0.027, 0.013, 0.014, 0.019], "still_changing_in_the_last_cycle": "150 and 225 to 325 °C", "earlier_cycles_that_did_grow_where_the_last_doesn't,_if_ten_or_more": {"250 °C": 15, "275 °C": 12, "300 °C": 11}, "C left in broken ligands by its first dose": [6.4, 16, 20, 18, 7.1, 6.2, 3.5], "at_400_°C_where_the_cycles_give_no_growth": {"left_on_each_nm2": {"Si*": 16, "O*": 11}, "most_limiting_step": "None was confirmed. Making CH2CHCH* → C2H2* + CH2* ten times faster both ways raises the growth a few cycles later from 0.00035 to 0.00065, the most of 38 tried that pile up no residue, but that gain fades. Over the last 20 of 200 more cycles the mean growth is 0.0003 with that haste, and 0.00022 without. No other step was followed so long."}}, "RPBE": {"outcomes": {"50 to 650 °C": "no growth of NiSi2"}, "°C": [100, 150, 200, 250, 300, 350, 400], "Ni in a cycle": [0, 0, 0, 0, 0, 0, 0], "Si in a cycle": [0, 0, 0, 0, 0, 0, 0], "Ni from the precursor alone, with no sink for its carbon": [0, 0, 0, 0, 0, 0, 0], "Ni from the precursor alone, if its residues can form solids, and its carbon graphite, with no barrier": [0, 0, 0, 0, 0, 0, 0], "C left in broken ligands by its first dose": [0, 0, 0, 0, 0, 0, 0], "at_400_°C_where_the_cycles_give_no_growth": {"left_on_each_nm2": {"Si*": 1.5}, "most_limiting_step": "Ni(dmap)2* → Ni(CH3N(CH3)CH2C(CH3)O)(dmap)* + H*, in the dose and purge of Ni(dmap)2. Its barrier on the bare face is 0.69 eV. Made ten times faster both ways, it raises the growth a few cycles later from 5.8e-05 to 0.00056, the most of 32 tried that pile up no residue. Over the last 20 of 200 more cycles the mean growth is 0.00053 with that haste, and 5.7e-05 without."}}, "rev-vdW-DF2, if every adsorbate crowds every other": {"50 to 525 °C": "no growth of NiSi2, with solid SiO2 favoured", "550 to 650 °C": "self-limited growth, off the film's composition, with solid SiO2 favoured"}, "rev-vdW-DF2, if a metal atom can join or leave the film with one halogen, as at a kink": {"50 to 575 °C": "no growth of NiSi2, with solid SiO2 favoured", "600 to 650 °C": "unlimited growth, with solid SiO2 favoured"}}, "one_simulated_cycle": {"about": "Cycle 100 of rev-vdW-DF2's simulation at 400 °C, on each nm². Only the largest amounts are given.", "doses": [{"dose": "Ni(dmap)2", "gases_given_off_less_taken_up": {}, "left_after_its_purge": {"Si*": 16, "O*": 11}, "change_in_solids": {}}, {"dose": "SiH2I2", "gases_given_off_less_taken_up": {"SiH2I2(g)": -0.012, "SiI2(g)": 0.011, "H2(g)": 0.01}, "left_after_its_purge": {"Si*": 16, "O*": 11}, "change_in_solids": {}}]}, "simulated_window_up_to_400_°C": {"rev-vdW-DF2": "none", "r²SCAN+rVV10": "none", "optB88-vdW": "none", "RPBE": "none", "agreement": "No functional has one.", "rev-vdW-DF2, if every adsorbate crowds every other": "none", "rev-vdW-DF2, if a metal atom can join or leave the film with one halogen, as at a kink": "none"}}